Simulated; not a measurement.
{"material": "amorphous Hf₀.₉Si₀.₁O₂ on Si₃Ge", "family": "amorphous insulators on silicon, germanium and other cubic channels", "design": {"channel": "Si3Ge", "host": "Hf", "guest": "Si", "share": 0.1, "nitrogen": 0}, "what": "one cell of amorphous Hf₀.₉Si₀.₁O₂", "formula": "Hf30O66Si3", "method": "Quenched from the melt with the learned potential PET-MAD, which also gave the vibrations, and relaxed with its cell in r²SCAN (our DFT code). The gap with vibrations is from one snapshot, so its difference from the gap at rest is noisy. A gap is at Γ. It passes over one filled level for every 20 anions, and up to as many empty ones that are spread over fewer than ten atoms. The optical permittivity is from r²SCAN in VASP.", "check_against_measurements": {"summary": "This method failed its check, against internal photoemission from one group on 12 channels and photoemission from seven groups on silicon. Between channels, a change in the insulator's conduction edge over the channel's valence edge was 0.68 eV off (root mean square), where 0.5 was allowed and predicting no change gives 0.70. A change of insulator was 0.69 eV off for electrons, against 0.64, and 0.87 for holes, against 0.92. Without silica, both were about twice as far off as predicting no change. Against internal photoemission, the conduction edges of insulators other than silica lay 0.5 eV too low on silicon, on average, and 0.5 eV too high on germanium. Barriers for holes were 0.7 eV too high on average, and Al₂O₃'s and HfO₂'s on silicon 0.9 to 2.3 eV too high. Nine of the alloy channels weren't compared, SiGe among them. The channel's gap, which the barrier for electrons subtracts, is unchecked, as are the density, the permittivity and the bonds.", "properties": {}}, "caveats": ["By our own rule, a cell is partly crystallised if its cations' strongest Bragg peak is over half a perfect crystal's. Glassy ones have 0.15 to 0.4 of it, and some lie between.", "The hybrid's gaps of these glasses can miss those of real films by about 2 eV either way. Silica's is 9.9 eV against a measured 8.9 (Afanas'ev and Stesmans, 2000)."], "quench_ps": 13.8, "partly_crystallised": false, "density_g_cm3": 7.802, "optical_permittivity_zz": 3.633, "gap_ev": {"r2scan": 4.929, "hse06": 6.031, "dielectric_dependent_pbe0": 7.033, "dielectric_dependent_pbe0_with_vibrations": 6.776}, "cations": {"Hf": {"anions_around": 6.133, "median_bond_angstrom": 2.09}, "Si": {"anions_around": 4.0, "median_bond_angstrom": 1.627}}, "largest_force_left_ev_angstrom": 0.046, "structure_from_learned_potential": {"lattice_angstrom": [[11.139, 0.0, 0.0], [0.0, 11.139, 0.0], [0.0, 0.0, 11.139]], "sites_fractional": [["O", 0.7815, 0.9527, 0.2506], ["Hf", 0.1952, 0.0774, 0.8879], ["Hf", 0.1586, 0.1368, 0.182], ["O", 0.4902, 0.6724, 0.3545], ["O", 0.1086, 0.3414, 0.4555], ["O", 0.7911, 0.2147, 0.7337], ["O", 0.8877, 0.4226, 0.3193], ["Hf", 0.3431, 0.1294, 0.4494], ["O", 0.5313, 0.3684, 0.6115], ["O", 0.463, 0.5208, 0.7484], ["Hf", 0.246, 0.4615, 0.4701], ["O", 0.8224, 0.3045, 0.1238], ["O", 0.6123, 0.6058, 0.1348], ["O", 0.2887, 0.7729, 0.2733], ["O", 0.2266, 0.3487, 0.7547], ["Hf", 0.1975, 0.9485, 0.6335], ["O", 0.4874, 0.7752, 0.5707], ["O", 0.8257, 0.8796, 0.8046], ["Hf", 0.9676, 0.2665, 0.3728], ["O", 0.7845, 0.3739, 0.5807], ["O", 0.2659, 0.5724, 0.8699], ["Hf", 0.1362, 0.2474, 0.622], ["O", 0.6263, 0.1244, 0.2458], ["O", 0.8791, 0.9835, 0.4536], ["Hf", 0.9552, 0.4274, 0.1217], ["O", 0.1126, 0.1044, 0.7304], ["O", 0.177, 0.0955, 0.5174], ["O", 0.0628, 0.6591, 0.7847], ["Hf", 0.4073, 0.3297, 0.7624], ["O", 0.779, 0.2207, 0.3896], ["Hf", 0.3444, 0.7478, 0.4496], ["Si", 0.5126, 0.5155, 0.6098], ["O", 0.3356, 0.1857, 0.8545], ["O", 0.188, 0.6301, 0.4202], ["O", 0.559, 0.9216, 0.7662], ["O", 0.9249, 0.5938, 0.5231], ["O", 0.238, 0.7726, 0.6017], ["Hf", 0.6757, 0.8346, 0.8797], ["O", 0.9437, 0.7754, 0.2019], ["O", 0.5093, 0.1663, 0.0192], ["O", 0.6351, 0.5742, 0.556], ["Hf", 0.8527, 0.9221, 0.6357], ["Hf", 0.1153, 0.4848, 0.8052], ["O", 0.3482, 0.9416, 0.4783], ["O", 0.5292, 0.352, 0.1564], ["Hf", 0.631, 0.9767, 0.1349], ["Hf", 0.6903, 0.2948, 0.2384], ["O", 0.3293, 0.9982, 0.9895], ["Hf", 0.1896, 0.739, 0.8933], ["Si", 0.4481, 0.2919, 0.0487], ["O", 0.0067, 0.1126, 0.2874], ["Hf", 0.7757, 0.6883, 0.162], ["O", 0.5948, 0.9129, 0.4182], ["O", 0.3194, 0.4482, 0.3013], ["Hf", 0.7909, 0.5094, 0.4504], ["O", 0.6366, 0.4369, 0.341], ["O", 0.0893, 0.5435, 0.2066], ["O", 0.1808, 0.9024, 0.8209], ["O", 0.9935, 0.3585, 0.728], ["O", 0.3637, 0.0121, 0.6981], ["Hf", 0.4483, 0.5943, 0.9283], ["Hf", 0.5017, 0.5277, 0.2429], ["O", 0.5971, 0.6755, 0.8816], ["Hf", 0.647, 0.2234, 0.6212], ["O", 0.7009, 0.0432, 0.5933], ["Hf", 0.6322, 0.7415, 0.4597], ["O", 0.4566, 0.387, 0.9318], ["Hf", 0.2292, 0.4415, 0.1409], ["Hf", 0.1139, 0.7145, 0.2504], ["O", 0.7512, 0.6608, 0.3449], ["Hf", 0.3173, 0.8632, 0.1149], ["Hf", 0.0702, 0.6871, 0.5705], ["Hf", 0.5103, 0.9542, 0.5952], ["O", 0.5222, 0.1314, 0.5017], ["O", 0.0866, 0.4375, 0.9902], ["O", 0.0558, 0.8093, 0.4007], ["O", 0.375, 0.5433, 0.0978], ["Hf", 0.9648, 0.9311, 0.301], ["O", 0.7543, 0.7947, 0.5788], ["O", 0.148, 0.952, 0.1966], ["Hf", 0.4726, 0.0566, 0.8722], ["O", 0.1513, 0.5233, 0.6199], ["O", 0.3072, 0.1453, 0.2842], ["O", 0.0874, 0.3115, 0.2123], ["O", 0.3964, 0.5496, 0.5276], ["Hf", 0.7158, 0.0455, 0.398], ["O", 0.0973, 0.1348, 0.0152], ["O", 0.1606, 0.7511, 0.0667], ["O", 0.4826, 0.8976, 0.1692], ["O", 0.3113, 0.288, 0.5521], ["O", 0.5381, 0.1913, 0.7572], ["O", 0.368, 0.7591, 0.963], ["O", 0.8616, 0.5661, 0.0754], ["Si", 0.8828, 0.2958, 0.6592], ["O", 0.6241, 0.994, 0.959], ["O", 0.9564, 0.216, 0.558], ["O", 0.7201, 0.8235, 0.061], ["O", 0.3054, 0.2855, 0.0877], ["O", 0.0249, 0.866, 0.6271]]}, "structure_after_r2scan": {"lattice_angstrom": [[10.863, -0.255, 0.115], [-0.255, 11.593, -0.028], [0.115, -0.028, 10.983]], "sites_fractional": [["O", 0.7992, 0.9693, 0.2417], ["Hf", 0.1867, 0.0675, 0.8918], ["Hf", 0.163, 0.1508, 0.1842], ["O", 0.4789, 0.6675, 0.3571], ["O", 0.1249, 0.3326, 0.4656], ["O", 0.7827, 0.2289, 0.7322], ["O", 0.8903, 0.417, 0.321], ["Hf", 0.3475, 0.1207, 0.4526], ["O", 0.5516, 0.3639, 0.6091], ["O", 0.4771, 0.5094, 0.7521], ["Hf", 0.2389, 0.4757, 0.4703], ["O", 0.8079, 0.3082, 0.1239], ["O", 0.603, 0.6028, 0.123], ["O", 0.2818, 0.7713, 0.2609], ["O", 0.2331, 0.3596, 0.7485], ["Hf", 0.1903, 0.9447, 0.6331], ["O", 0.4789, 0.7779, 0.5657], ["O", 0.8258, 0.8956, 0.8121], ["Hf", 0.9703, 0.2698, 0.3809], ["O", 0.8133, 0.3858, 0.5738], ["O", 0.2718, 0.5806, 0.8643], ["Hf", 0.1445, 0.2339, 0.6309], ["O", 0.6296, 0.1197, 0.2441], ["O", 0.8865, 0.9795, 0.4547], ["Hf", 0.9459, 0.4289, 0.1259], ["O", 0.1034, 0.0926, 0.7341], ["O", 0.1738, 0.0852, 0.5185], ["O", 0.0612, 0.6541, 0.7876], ["Hf", 0.411, 0.3193, 0.7558], ["O", 0.7688, 0.2218, 0.4051], ["Hf", 0.3366, 0.764, 0.4381], ["Si", 0.523, 0.5019, 0.6118], ["O", 0.3245, 0.1806, 0.8458], ["O", 0.1877, 0.6339, 0.422], ["O", 0.5543, 0.9248, 0.7681], ["O", 0.9247, 0.6131, 0.5], ["O", 0.2352, 0.7768, 0.5998], ["Hf", 0.669, 0.8438, 0.881], ["O", 0.9379, 0.7784, 0.2087], ["O", 0.5058, 0.1774, 0.0093], ["O", 0.641, 0.5748, 0.5556], ["Hf", 0.8496, 0.9237, 0.6365], ["Hf", 0.1208, 0.4854, 0.8053], ["O", 0.3511, 0.9406, 0.4662], ["O", 0.523, 0.351, 0.1598], ["Hf", 0.6383, 0.9741, 0.1381], ["Hf", 0.6775, 0.2898, 0.2439], ["O", 0.3299, 0.998, 0.9822], ["Hf", 0.1927, 0.7397, 0.8927], ["Si", 0.4441, 0.2944, 0.046], ["O", 0.012, 0.1212, 0.3], ["Hf", 0.7699, 0.6875, 0.1553], ["O", 0.6093, 0.9038, 0.4129], ["O", 0.3152, 0.4515, 0.3007], ["Hf", 0.7912, 0.5108, 0.4445], ["O", 0.6342, 0.4368, 0.3408], ["O", 0.0871, 0.5411, 0.2096], ["O", 0.1759, 0.8968, 0.822], ["O", 0.0017, 0.3519, 0.7392], ["O", 0.363, 0.008, 0.6888], ["Hf", 0.453, 0.5925, 0.929], ["Hf", 0.497, 0.5247, 0.2468], ["O", 0.5989, 0.6845, 0.8742], ["Hf", 0.6531, 0.2198, 0.6059], ["O", 0.7055, 0.0405, 0.5951], ["Hf", 0.6297, 0.7373, 0.4621], ["O", 0.4522, 0.3857, 0.9308], ["Hf", 0.2231, 0.4394, 0.1387], ["Hf", 0.1032, 0.7091, 0.249], ["O", 0.7408, 0.6573, 0.3366], ["Hf", 0.3149, 0.8704, 0.1119], ["Hf", 0.067, 0.6867, 0.5845], ["Hf", 0.5146, 0.9502, 0.5928], ["O", 0.5335, 0.1179, 0.4911], ["O", 0.0854, 0.4385, 0.9923], ["O", 0.0743, 0.821, 0.3945], ["O", 0.3722, 0.54, 0.0966], ["Hf", 0.9813, 0.9364, 0.299], ["O", 0.7412, 0.7979, 0.5915], ["O", 0.1552, 0.9692, 0.1946], ["Hf", 0.4742, 0.0631, 0.8689], ["O", 0.1389, 0.5277, 0.6201], ["O", 0.3119, 0.1601, 0.2904], ["O", 0.0821, 0.3151, 0.2149], ["O", 0.402, 0.5167, 0.5321], ["Hf", 0.7247, 0.0436, 0.3955], ["O", 0.0927, 0.1328, 0.0198], ["O", 0.1473, 0.7574, 0.0647], ["O", 0.4776, 0.907, 0.1777], ["O", 0.3291, 0.2536, 0.5772], ["O", 0.5366, 0.1851, 0.744], ["O", 0.3702, 0.7595, 0.9686], ["O", 0.8612, 0.5653, 0.0815], ["Si", 0.8892, 0.3014, 0.6616], ["O", 0.6207, 0.999, 0.9643], ["O", 0.9586, 0.2136, 0.5651], ["O", 0.713, 0.8239, 0.0642], ["O", 0.2971, 0.2852, 0.0894], ["O", 0.017, 0.8559, 0.6311]]}, "run_times": ["r²SCAN and HSE06 on the channel's crystal in our DFT code (8 atoms): 120 s on 16 vCPUs (Intel Xeon).", "melt, quench and vibrations of the glass with PET-MAD, 6 runs (99 atoms): 1,576 to 2,757 s each on 4 vCPUs (AMD EPYC).", "r²SCAN relaxation of the glass in our DFT code, 6 runs (99 atoms): 158 to 299 s each on 16 vCPUs (AMD EPYC, Intel Xeon).", "levels of the glass in our DFT code, once with HSE06 and twice with dielectric-dependent PBE0, 6 runs (99 atoms): 419 to 753 s each on 16 vCPUs (AMD EPYC, Intel Xeon).", "melt and quench of the insulator on the channel with PET-MAD, 10 runs (218 atoms): 478 to 1,137 s each on 16 vCPUs (AMD EPYC, Intel Xeon).", "r²SCAN relaxation of the stack in our DFT code, 10 runs (218 atoms): 146 to 485 s each on 16 vCPUs (AMD EPYC, Intel Xeon)."]}